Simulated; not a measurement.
{"fragment": "N(CH3)2", "formula": "C2H6N", "face": "NiSi₂(111)", "about": "Part of a network of reactions for the thermal atomic layer deposition of NiSi2 on itself. The slab was cut from the crystal at rev-vdW-DF2's lattice (a = 5.437 Å), and is 10.9 Å thick, with its lowest 50% of atoms held and Si outermost. In rev-vdW-DF2 it had the lowest surface energy of 18 endings of 9 low-index faces that aren't polar, each in its smallest cell, at chemical potentials midway between those of the film's equilibria with its two neighbouring solids. In rev-vdW-DF2's tests of this slab with Cl, CO and an adatom, a finer k-mesh than the energies' moved an energy of adsorption by up to 0.02 eV (2.5%), a wider cell (where the site was the same) by 0.009 eV (1.1%), and more held layers by 0.01 eV (1.2%), where the percentages are of those energies' mean size.", "method": "Plane-wave PAW DFT. rev-vdW-DF2 made the structures and vibrations, from starts that learned potentials proposed, and r²SCAN+rVV10, optB88-vdW and RPBE are single points on those structures. optB88-vdW is close kin to rev-vdW-DF2, so their agreement shows little, and RPBE has no dispersion, so it binds large fragments too weakly. A star marks what is adsorbed. Each fragment is alone in its cell on a clean face, where a film that grows is crowded and rough. Energies are electronic, with no zero-point energy unless they say so. The slab is Ni36Si72, with its lowest 54 atoms held, in a cell of 1.15 nm² by 27.5 Å, with a dipole correction. Its k-mesh is 2×2 shifted for structures and 3×3 shifted for energies, which are extrapolated from a Gaussian smearing of 0.2 eV. Each energy had a search for lower electronic states. rev-vdW-DF2's also tested for a magnet, and the other methods have spin only where it found one. Free molecules and solids were relaxed in rev-vdW-DF2 too, in cells and meshes of their own, and each method has one cutoff for them and the slab. Atoms count as bonded within 1.22 times the sum of their covalent radii plus 0.1 Å, and hollows of different stacking aren't told apart. Wavenumbers are with the slab held still, so by the reduced mass the stretch of a bond to one of its atoms is too low, by up to about half where that atom is much the lighter.", "search": "The learned potential PET-MAD relaxed 112 starts, which were made by docking it at random sites. It then tried 64 changes to the lowest. Another learned potential relaxed 144 more starts. DFT relaxed 2 of the proposed structures.", "known_errors": ["Against 9 binding energies of H, O and small molecules on Ru, Rh and Ir, derived from measurements, the mean absolute error was 0.33 eV (29% of the mean size) in rev-vdW-DF2, 0.49 (43%) in r²SCAN+rVV10, 0.33 (29%) in optB88-vdW and 0.29 (25%) in RPBE. In rev-vdW-DF2, all of them were too strong. RPBE's error is mostly that of NH₃ and two alkanes, which it binds too weakly or not at all. In rev-vdW-DF2, 7 differences between them of over 0.2 eV (0.61 on average) were 25% off, and 100% had the right sign. So rev-vdW-DF2 missed our pass mark (0.2 eV and 25%, with differences under 50% off and 85% right in sign). Trends between faces are barely tested. No measured case had a halogen, a precursor or a large ligand, or was on Mo or a compound.", "A random 75 early fragments were searched again, about three times as hard and from another seed. In rev-vdW-DF2 that found a state over 0.1 eV lower (3% of a mean formation energy) in 6 of them, by at most 0.8 eV. The larger ones among them had had about 50 to 65 starts on PET-MAD, where later ones have 112."], "first_starts_that_became_something_else_on_PET-MAD": {"CH3NCH2* + H*": 9}, "formation_energy_eV": {"reaction": "2 CH4(g) + NH3(g) → N(CH3)2* + 2.5 H2(g)", "rev-vdW-DF2": 0.87, "r²SCAN+rVV10": 1.0, "optB88-vdW": 0.78, "RPBE": 1.89, "range": "1.11 eV, 98% of their mean size (0.22 eV without RPBE)", "signs": "agree"}, "in_rev-vdW-DF2": {"bonded": "N to 1 Si", "bonds_to_the_slab_Å": {"N5–Si(s)": [1.74]}, "own_bonds_Å": {"C1–H2": 1.1, "C1–H3": 1.1, "C1–H4": 1.11, "C1–N5": 1.46, "N5–C6": 1.45, "C6–H7": 1.11, "C6–H8": 1.1, "C6–H9": 1.1}, "bader_charge_e": -0.71, "bader_charges_e": {"C1": 0.34, "H2": 0.01, "H3": 0.01, "H4": -0.0, "N5": -1.42, "C6": 0.34, "H7": -0.0, "H8": 0.01, "H9": 0.01}, "work_function_eV": {"clean": 4.74, "with_it": 4.35}, "largest_move_of_a_slab_atom_Å": 0.11, "structure_Å": "C1 0.00 0.00 2.58; H2 0.34 -0.27 3.59; H3 0.81 0.55 2.08; H4 -0.87 0.68 2.68; N5 -0.34 -1.20 1.84; C6 -1.27 -2.05 2.56; H7 -2.27 -1.58 2.66; H8 -1.40 -3.02 2.05; H9 -0.89 -2.25 3.57; Si(s) -0.17 -1.29 0.11"}, "run_times": ["a search for a fragment's poses with the learned potential PET-MAD (117 atoms): 834 s on 16 vCPUs (Intel Xeon).", "relaxations with a learned potential, and not DFT (117 atoms): 18 s on one shared H100.", "rev-vdW-DF2 relaxation of a slab, 3 runs (108 to 117 atoms): 33 to 386 s each on 16 vCPUs (AMD EPYC, Intel Xeon).", "rev-vdW-DF2 single point on a slab, with a search for lower electronic states, 3 runs (108 to 117 atoms): 26 to 955 s each on 16 vCPUs (AMD EPYC, Intel Xeon).", "r²SCAN+rVV10 single point on a slab, with a search for lower electronic states, 2 runs (108 to 117 atoms): 128 to 164 s each on 16 vCPUs (AMD EPYC).", "optB88-vdW single point on a slab, with a search for lower electronic states, 2 runs (108 to 117 atoms): 47 to 260 s each on 16 vCPUs (AMD EPYC, Intel Xeon).", "RPBE single point on a slab, with a search for lower electronic states, 2 runs (108 to 117 atoms): 45 to 51 s each on 16 vCPUs (AMD EPYC).", "rev-vdW-DF2 force constants of an adsorbate by finite differences in the DFT code, 2 runs (117 atoms): 380 to 1,054 s each on 16 vCPUs (AMD EPYC, Intel Xeon)."]}